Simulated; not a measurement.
{"formula": "Ti2MnPt2CuGa2", "space_group": "P-4m2", "property": "relaxed structure and formation energy", "method": {"name": "r²SCAN", "program": "dft", "known_error": "On magnetic metals in our tests, it missed measured formation enthalpies by 0.08 eV per atom and volumes by 2% on average. Its competing phases and elements may have used any of our builds. Put on one zero, their energies agreed within 0.13 meV per atom in nine of ten, but about one magnetic run in fifty ended in another state."}, "notes": ["The values with spin–orbit coupling rest on a further run, with no atom moved and the spins started along c. All the others leave it out.", "The hull is built from a list of measured and predicted phases of these elements, in the same method. Most of those were relaxed by a learned potential and then loosely by DFT, which in a few left the potential's cell as it was.", "In our tests the cohesive energies of 22 transition metals missed by 0.4 eV per atom on average, and a compound carries its elements' errors in proportion.", "The states at the Fermi level are averaged over about 0.1 eV.", "A label such as Pt1 counts that element's sites, in the structure's order.", "Our list of phases has no other structure of this formula, so none was compared.", "r²SCAN can give a metal moments that are too large, or that the real one lacks, and can choose the wrong order."], "structure": {"cell": {"a": 4.321, "c": 6.21}, "sites": [["Ti", "2g", 0, 0.5, 0.2549], ["Mn", "1a", 0, 0, 0], ["Pt", "1b", 0.5, 0.5, 0], ["Pt", "1d", 0, 0, 0.5], ["Cu", "1c", 0.5, 0.5, 0.5], ["Ga", "2g", 0, 0.5, 0.7466]], "relaxed_in": "r²SCAN", "before_relaxation": {"source": "a calculated one from the Open Quantum Materials Database", "space_group": "P-4m2", "cell": {"a": 4.217, "c": 6.417}, "sites": [["Ti", "2g", 0, 0.5, 0.2414], ["Mn", "1a", 0, 0, 0], ["Pt", "1b", 0.5, 0.5, 0], ["Pt", "1d", 0, 0, 0.5], ["Cu", "1c", 0.5, 0.5, 0.5], ["Ga", "2g", 0, 0.5, 0.7497]]}}, "values": {"formation_energy_eV_per_atom": -0.625, "energy_above_hull_meV_per_atom": 79, "cohesive_energy_eV_per_atom": 4.82, "band_gap_eV": 0.0, "states_at_fermi_level_per_eV_per_atom": 0.47, "unenhanced_sommerfeld_coefficient_mJ_per_K2_per_mol_of_atoms": 1.1, "density_g_per_cm3": 10.65, "volume_Å3_per_atom": 14.49, "magnetic_order": "antiferromagnetic", "kind_of_order_is_decided_in_this_method": true, "net_moment_μB_per_formula_unit": 0.0, "formation_energy_with_spin_orbit_eV_per_atom": -0.62, "band_gap_with_spin_orbit_eV": 0.0, "states_at_fermi_level_with_spin_orbit_per_eV_per_atom": 0.47, "dimensions_of_bonding": 3, "is_polar": false, "nearest_neighbours_Å": {"Ti–Cu": 2.64, "Ti–Pt": 2.64, "Pt–Ga": 2.65, "Mn–Ga": 2.67}, "neighbours": {"Ti": "4 Pt (2 at 2.64 and 2 at 2.68 Å), 2 Cu at 2.64 Å, 2 Mn at 2.68 Å and 5 Ga (1 at 3.05 and 4 at 3.06 Å)", "Mn": "4 Ga at 2.67 Å, 4 Ti at 2.68 Å and 6 Pt (4 at 3.06 and 2 at 3.11 Å)", "Pt1": "4 Ga at 2.67 Å, 4 Ti at 2.68 Å, 4 Mn at 3.06 Å and 2 Cu at 3.11 Å", "Pt2": "4 Ti at 2.64 Å, 4 Ga at 2.65 Å, 4 Cu at 3.06 Å and 2 Mn at 3.11 Å", "Cu": "4 Ti at 2.64 Å, 4 Ga at 2.65 Å and 6 Pt (4 at 3.06 and 2 at 3.11 Å)", "Ga": "4 Pt (2 at 2.65 and 2 at 2.67 Å), 2 Cu at 2.65 Å, 2 Mn at 2.67 Å and 5 Ti (1 at 3.05 and 4 at 3.06 Å)"}, "lowest_mixture_of_other_formulas": [{"formula": "TiPtGa", "space_group": "P-62c", "share_of_atoms": 0.688, "formation_energy_eV_per_atom": -0.909, "structure_is_by_analogy": true}, {"formula": "Mn2Cu", "space_group": "I4/mmm", "share_of_atoms": 0.125, "formation_energy_eV_per_atom": -0.118, "structure_is_from": "our own calculations"}, {"formula": "Mn2Cu3Ga", "space_group": "R-3m", "share_of_atoms": 0.125, "formation_energy_eV_per_atom": -0.174, "structure_is_from": "the Materials Project"}, {"formula": "TiPtCu", "space_group": "I4mm", "share_of_atoms": 0.062, "formation_energy_eV_per_atom": -0.682, "structure_is_by_analogy": true}], "energy_above_that_mixture_meV_per_atom": 79}, "notes_on_the_results": {"notes": ["DFT reaches this structure both by itself and after a learned potential has taken the relaxation's first steps. No distortion of lower symmetry was looked for, except any that an order of spins or orbitals brings, so the crystal may be unstable against one.", "The formation energy is relative to ω-Ti (lower in r²SCAN than its usual form), antiferromagnetic δ-Mn (lower in r²SCAN than its usual form), fcc Pt, fcc Cu and α-Ga."]}, "run_times": {"relaxation_and_ground_state": ["The learned potential PET-OMat, first guess at the structure, which DFT may not use (8 atoms): 12 s on 4 vCPUs (AMD EPYC).", "r²SCAN single point (8 atoms, 72 k-points, spin-polarised): 79 s on 4 vCPUs (AMD EPYC).", "r²SCAN relaxation, 4 runs (spin-polarised): from 20 s (8 atoms, 384 k-points, 6 steps) to 45 s (16 atoms, 192 k-points, 9 steps) on 16 vCPUs (AMD EPYC), summing to 1.9 min.", "r²SCAN relaxation (8 atoms, 150 k-points, spin-polarised, 5 steps): 25 s on 4 vCPUs (AMD EPYC).", "r²SCAN single point, 13 runs (spin-polarised): from 9 s (8 atoms, 72 k-points) to 39 s (16 atoms, 128 k-points, light settings) on 4 vCPUs (AMD EPYC), summing to 4.7 min.", "r²SCAN single point, 4 runs (spin-polarised): from 21 s (16 atoms, 144 k-points, light settings) to 30 s (32 atoms, 72 k-points, light settings) on 16 vCPUs (AMD EPYC), summing to 1.7 min.", "r²SCAN single point with band energies (16 atoms, 360 k-points, bands at 113 k-points, spin-polarised): 51 s on 16 vCPUs (AMD EPYC).", "r²SCAN single point with density of states (16 atoms, 5×5×5 k-mesh, 10×10×10 k-mesh for the density of states, spin-polarised): 34 s on 16 vCPUs (AMD EPYC).", "r²SCAN+SOC single point with density of states (16 atoms, 5×5×5 k-mesh, 10×10×10 k-mesh for the density of states): 73 s on 16 vCPUs (AMD EPYC).", "Together these used 2.1 vCPU-hours."]}}